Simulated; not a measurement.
{"step": "(Cp)* → cyclo[CCHCHCHCH]* + H*", "abbreviations": {"Cp": "cyclopentadienyl, C5H5"}, "face": "Rh(111)", "about": "Part of a network of reactions for the thermal atomic layer deposition of Rh on itself. The slab was cut from the crystal at rev-vdW-DF2's lattice (a = 3.811 Å), and is 6.6 Å thick, with its lowest 50% of atoms held. In rev-vdW-DF2's tests of this slab with Cl, CO and an adatom, a finer k-mesh than the energies' moved an energy of adsorption by up to 0.01 eV (0.6%), a wider cell (where the site was the same) by 0.04 eV (2.1%), and more held layers by 0.06 eV (3.0%), where the percentages are of those energies' mean size. The clean slab has no moment in rev-vdW-DF2, but r²SCAN+rVV10 has a magnetic state that is 3 meV an atom lower, which isn't used.", "method": "Plane-wave PAW DFT in our DFT code. rev-vdW-DF2 made the structures and vibrations, from starts that learned potentials proposed, and r²SCAN+rVV10, optB88-vdW and RPBE are single points on those structures. optB88-vdW is close kin to rev-vdW-DF2, so their agreement shows little, and RPBE has no dispersion, so it binds large fragments too weakly. A star marks what is adsorbed. Each fragment is alone in its cell on a clean face, where a film that grows is crowded and rough. Energies are electronic, with no zero-point energy unless they say so. The slab is Rh64, with its lowest 32 atoms held, in a cell of 1.01 nm² by 22.5 Å, with a dipole correction. Its k-mesh is 2×2 shifted for structures and 3×3 shifted for energies, which are extrapolated from a Gaussian smearing of 0.2 eV. Each energy had a search for lower electronic states. rev-vdW-DF2's also tested for a magnet, and the other methods have spin only where it found one. Wavenumbers are with the slab held still, so by the reduced mass the stretch of a bond to one of its atoms is too low, by up to about half where that atom is much the lighter. Reactants and products are each at their lowest found, and apart, from runs that aren't among those timed here. Atoms count as bonded within 1.22 times the sum of their covalent radii plus 0.1 Å, and hollows of different stacking aren't told apart.", "search": "The learned potential PET-MAD began 18 scans and 40 guesses with the bonds half made, and refined the lowest, which it also tried at 24 other places. Another learned potential climbed from 32 copies of the lowest tops. DFT tried 3 of the lowest paths, and a lower one may exist. Moves between sites and conformers are taken to be faster than the step. One calculator jumped between all these structures, which is the likely cause of any warning on its trajectory's energy.", "known_errors": ["Against 15 barriers of small molecules on Ru, Rh, Ir and NiAl, derived from measurements (three are those of functionals that match molecular beams, one of them RPBE), the mean absolute error was 0.41 eV (46% of the mean size) in rev-vdW-DF2, 0.50 (55%) in r²SCAN+rVV10, 0.35 (39%) in optB88-vdW and 0.16 (18%) in RPBE. On average rev-vdW-DF2 put the 7 from the gas 0.56 eV (77%) too low, the 5 splittings on the surface 0.29 eV (31%) too low and the 3 recombinations 0.28 eV (22%) too high. In rev-vdW-DF2, 29 differences between them of over 0.2 eV (0.87 on average) were 58% off, and 86% had the right sign. So rev-vdW-DF2 missed our pass mark (0.2 eV and 25%, with differences under 50% off and 85% right in sign). RPBE met it. Trends between faces are barely tested. No measured case had a halogen, a precursor or a large ligand, or was on Mo or a silicide.", "A random 162 steps were searched again on PET-MAD alone, about three times as hard and from another seed. In rev-vdW-DF2 its top was over 0.1 eV lower (about 14% of a typical barrier) in 24, and that much higher in 11. Only 10 of the lower ones were converged saddles that lead to the products, and those were at most 0.5 eV lower.", "As a test of the program alone, VASP made r²SCAN+rVV10 single points on the same structures for 1099 steps of smaller fragments without spin. Its barriers differed from our DFT code's by a mean 0.004 eV (0.6% of their mean size), and by at most 0.03."], "outcome": "The top is a saddle that was converged on DFT's forces, with a negative curvature along its mode. DFT relaxations from its two sides gave the structures before and after it. Those could stop at 0.05 eV/Å, so either may be a shelf and no true minimum.", "top_above_the_reactants_eV": {"rev-vdW-DF2": 1.13, "r²SCAN+rVV10": 1.16, "optB88-vdW": 1.19, "RPBE": 1.19, "range": "0.06 eV, 5% of their mean size (0.06 eV without RPBE)"}, "reaction_energy_eV": {"rev-vdW-DF2": 0.69, "r²SCAN+rVV10": 0.66, "optB88-vdW": 0.74, "RPBE": 0.74, "range": "0.08 eV, 11% of their mean size (0.08 eV without RPBE)", "signs": "agree"}, "rates": {"about": "By transition-state theory, at kT/h over the highest in free energy of the top and the two sides, with no tunnelling, diffusion or count of equivalent paths. Where two fragments meet, a constant is per site, and is to be multiplied by both coverages. The adsorbate's atoms vibrate harmonically on a rigid slab, with imaginary modes and those under 50 cm⁻¹ raised to that, which understates the entropy of what is loosely bound.", "°C": [200, 300, 400], "forward": {"rev-vdW-DF2_zero_point_change_to_the_top_eV": -0.18, "rev-vdW-DF2_prefactor_over_the_top_at_300_°C_per_s": "1.2e+13", "log10_rate_constant_per_s": {"rev-vdW-DF2": [2.8, 4.7, 6.0], "r²SCAN+rVV10": [2.6, 4.5, 5.9], "optB88-vdW": [2.3, 4.2, 5.6], "RPBE": [2.3, 4.2, 5.6], "range": [0.5, 0.5, 0.4], "range_without_RPBE": [0.5, 0.5, 0.4]}}, "backward": {"rev-vdW-DF2_zero_point_change_to_the_top_eV": -0.02, "rev-vdW-DF2_prefactor_over_the_top_at_300_°C_per_s": "1.3e+13", "log10_rate_constant_per_s": {"rev-vdW-DF2": [8.5, 9.4, 10.0], "r²SCAN+rVV10": [8.0, 8.9, 9.6], "optB88-vdW": [8.5, 9.4, 10.0], "RPBE": [8.5, 9.4, 10.0], "range": [0.5, 0.5, 0.4], "range_without_RPBE": [0.5, 0.5, 0.4]}}}, "in_rev-vdW-DF2": {"apart": {"(Cp)*": "C to 1 Rh (×5)", "cyclo[CCHCHCHCH]*": "C to 3 Rh; C to 1 Rh (×4)", "H*": "H to 3 Rh"}, "along_the_path": {"before": {"eV_against_the_top_on_the_structures_mesh": -1.13, "parting_C7–H8_Å": 1.09, "bonded": "C to 1 Rh (×5)"}, "top": {"eV_against_the_top_on_the_structures_mesh": 0.0, "parting_C7–H8_Å": 1.71, "bonded": "C to 1 Rh (×4); C to 3 Rh; H to 1 Rh"}, "after": {"eV_against_the_top_on_the_structures_mesh": -0.48, "parting_C7–H8_Å": 3.18, "bonded": "C to 1 Rh (×4); C to 3 Rh; H to 3 Rh"}}, "at_the_top": {"bonds_to_the_slab_Å": {"C1–Rh(s)": [2.29], "C3–Rh(s)": [2.3], "C5–Rh(s)": [2.08], "C7–Rh(s)": [2.05, 2.38, 2.39], "H8–Rh(s)": [1.61], "C9–Rh(s)": [2.07]}, "own_bonds_Å": {"C1–C3": 1.43, "C3–C5": 1.48, "C5–C7": 1.47, "C1–C9": 1.48, "C7–C9": 1.47}, "bader_charge_e": -0.22, "bader_charges_e": {"C1": -0.08, "C3": -0.08, "C5": -0.09, "C7": -0.17, "C9": -0.09}, "work_function_eV": {"clean": 5.43, "with_it": 4.59}, "d_band_centre_of_the_bonded_atoms_when_clean_eV": -1.77, "largest_move_of_a_slab_atom_Å": 0.32, "wavenumbers_cm-1": "803i 89 174 181 286 317 354 402 592 615 723 747 755 763 793 861 931 941 980 1030 1100 1216 1221 1287 1347 1850 3069 3072 3099 3111", "structure_Å": "C1 0.00 0.00 2.28; H2 0.62 0.75 2.78; C3 -1.43 0.00 2.29; H4 -2.04 0.76 2.78; C5 -1.90 -1.37 2.03; H6 -2.82 -1.77 2.48; C7 -0.72 -2.19 1.71; H8 -0.71 -3.88 1.93; C9 0.47 -1.38 2.02; H10 1.37 -1.78 2.47; Rh(s) -0.71 0.91 0.30; Rh(s) -2.11 -1.36 -0.04; Rh(s) 0.70 -1.37 -0.04; Rh(s) -0.71 -3.70 0.32"}}, "run_times": ["a search for a fragment's poses with the learned potential PET-MAD (74 atoms): 224 s on 16 vCPUs (AMD EPYC).", "a search for a step's saddles with the learned potential PET-MAD (74 atoms): 463 s on 16 vCPUs (AMD EPYC).", "rev-vdW-DF2 search for a saddle and its ends in our DFT code, with the learned potential PET-MAD choosing the steps (74 atoms): 538 s on 16 vCPUs (AMD EPYC).", "rev-vdW-DF2 relaxation of a slab in our DFT code (64 atoms): 27 s on 16 vCPUs (AMD EPYC).", "rev-vdW-DF2 single point on a slab in our DFT code, with a search for lower electronic states, 3 runs (64 to 74 atoms): 21 to 254 s each on 16 vCPUs (AMD EPYC).", "r²SCAN+rVV10 single point on a slab in our DFT code, with a search for lower electronic states, 2 runs (64 to 74 atoms): 103 to 130 s each on 16 vCPUs (AMD EPYC).", "optB88-vdW single point on a slab in our DFT code, with a search for lower electronic states, 2 runs (64 to 74 atoms): 43 to 44 s each on 16 vCPUs (AMD EPYC).", "RPBE single point on a slab in our DFT code, with a search for lower electronic states, 2 runs (64 to 74 atoms): 26 to 33 s each on 16 vCPUs (AMD EPYC).", "searches for saddles and their ends with a learned potential, and not DFT (74 atoms): 11 s on one shared H100.", "rev-vdW-DF2 force constants of an adsorbate by finite differences in our DFT code, 2 runs (74 atoms): 342 to 477 s each on 16 vCPUs (AMD EPYC)."]}